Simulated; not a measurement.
{"material": "amorphous Si₇₁Ca₂₉ oxide", "family": "silicate glasses and oxynitrides", "design": {"base": "Si", "second": "Ca", "second_percent": 29, "third": null, "third_percent": 0, "fourth": null, "fourth_percent": 0, "nitrogen": 0}, "nominal_atomic_percent": {"Ca": 10.7, "O": 63.1, "Si": 26.2}, "method": "One cell of this glass, which learned potentials quenched from the melt and DFT then relaxed. One cell's values scatter about the glass's. Springs kept the hot anions from pairing. So fast a quench leaves more disorder than a real glass has, and the composition may really crystallise or unmix. VASP then calculated the cells in r²SCAN+rVV10 at one k-point, without spin. A cell counts as relaxed if no force is over 0.15 eV/Å. A learned potential proposes how the ions follow a strain or a field, and directions in which it slides are pinned. That can leave one cell's modulus a fifth too high. The moduli are Voigt's averages, an upper bound. Neighbours are counted within 1.32 times the cation's usual distance to its three nearest anions, and their means are over the cations. The mean bond length averages each kind of bond's median. The formation energy is from the elements' crystals and molecules, whose runs had their own cutoff and k-meshes, with no correction. The electrons' responses are plain r²SCAN's. The spectrum is of independent electrons on a finer mesh, with the empty bands raised by HSE06's shift. Tauc's line is fitted where α is 30,000 to 200,000 per cm, and no gap is given where it ends well below the cells' lowest transitions. The index is at 633 nm, from ε∞ in a finite field, with that spectrum's dispersion.", "check_against_measurements": {"summary": "Against measurements on dense films and bulk glasses of oxides and oxynitrides, this method's mean error, and its root-mean-square error in a change, were: density 1% low and 5% (45 cases); Young's modulus 18% low and 21% (29 cases); index 1% high and 3% (34 cases); dielectric constant κ 3% low and 37% (76 cases); Tauc gap 13% low and 23% (31 cases, and 1 with no value). Over amorphous materials of all sorts, they were 1% high and 2% for 50 bond lengths, and 1% high and 13% for 53 coordination numbers. No formation energy or thermal conductivity was compared.", "properties": {"density": {"bar": "met", "least_change_taken_as_resolved": "12%"}, "Young's modulus": {"bar": "missed, with an error in a change of 21% (23% among films), against a bar of 11% and 64% for predicting no change", "least_change_taken_as_resolved": "26%"}, "refractive index": {"bar": "missed, with an error in a change of 4.1% among films, against a bar of 3.5% and 19% for predicting no change", "least_change_taken_as_resolved": "7%"}, "dielectric constant κ": {"bar": "missed, with an error in a change of 37% (45% among films), against a bar of 15% and 90% for predicting no change", "least_change_taken_as_resolved": "57%"}, "Tauc gap": {"bar": "missed, with an error in a change of 23%, against a bar of 9% and 39% for predicting no change", "least_change_taken_as_resolved": "26%"}, "mean bond length": {"bar": "missed, with an error in a change of 2.7% among films, against a bar of 2% and 22% for predicting no change", "least_change_taken_as_resolved": "4%"}, "mean coordination number": {"bar": "missed, with an error in a change of 13% (15% among films), against a bar of 10% and 69% for predicting no change", "least_change_taken_as_resolved": "17%"}}}, "atoms_in_the_cell": {"Ca": 11, "O": 63, "Si": 26}, "density_g_per_cm3": 2.52, "youngs_modulus_gpa": 57.109, "mean_coordination": 4.541, "mean_bond_length_angstrom": 1.916, "formation_energy_ev_per_atom": -3.085, "static_dielectric_constant": 6.17, "refractive_index": 1.556, "tauc_gap_ev": 6.291, "bulk_modulus_gpa": 40.904, "shear_modulus_gpa": 22.531, "electronic_dielectric_constant": 2.388, "hse06_gap_between_levels_at_gamma_ev": 5.257, "failures": [], "structure_from_the_learned_potential": {"cubic_cell_side_angstrom": 11.351, "positions_angstrom": {"Ca": [[8.616, 3.77, 3.548], [2.823, 11.147, 3.782], [11.025, 10.937, 0.316], [5.646, 7.014, 6.84], [9.46, 7.549, 1.838], [2.65, 4.801, 8.794], [8.843, 6.266, 6.994], [7.558, 3.923, 9.593], [2.827, 3.929, 5.861], [10.947, 4.028, 0.371], [0.988, 1.931, 2.359]], "O": [[6.862, 8.14, 3.103], [9.861, 2.701, 7.589], [8.947, 5.556, 9.221], [1.737, 8.081, 7.887], [7.5, 10.721, 5.276], [5.187, 9.986, 4.229], [3.153, 6.102, 6.803], [2.96, 0.817, 1.736], [5.344, 3.511, 5.385], [4.214, 7.832, 3.295], [10.036, 6.029, 0.311], [5.616, 1.077, 4.598], [1.402, 3.837, 10.316], [4.003, 10.716, 11.043], [0.454, 1.469, 6.351], [8.922, 2.994, 11.052], [1.084, 3.83, 7.294], [9.984, 2.689, 2.1], [0.665, 10.483, 7.691], [10.562, 7.587, 9.545], [5.229, 3.033, 2.796], [1.489, 6.959, 10.551], [10.944, 8.598, 3.653], [8.3, 6.004, 3.218], [9.631, 10.955, 3.844], [0.569, 10.92, 2.5], [2.934, 1.647, 10.5], [4.333, 3.453, 7.722], [3.21, 2.242, 4.336], [7.466, 7.29, 5.549], [3.89, 8.573, 6.504], [3.684, 5.609, 10.939], [5.013, 5.924, 1.739], [11.057, 8.634, 0.604], [8.7, 1.733, 5.283], [5.228, 9.653, 1.677], [9.858, 11.05, 6.45], [0.519, 1.692, 0.192], [3.007, 11.054, 5.907], [7.457, 2.399, 1.788], [0.623, 10.594, 4.999], [1.084, 9.499, 10.003], [8.264, 7.669, 10.839], [6.413, 5.044, 7.489], [10.555, 7.061, 5.857], [3.596, 8.18, 0.206], [7.139, 2.652, 7.296], [3.209, 10.185, 8.412], [6.19, 6.196, 10.604], [6.959, 7.668, 8.479], [3.136, 5.392, 3.695], [2.184, 6.562, 1.665], [5.913, 8.86, 10.615], [5.736, 5.983, 4.219], [5.804, 3.912, 0.291], [1.222, 4.124, 2.195], [0.667, 1.754, 8.927], [9.113, 0.469, 0.752], [0.507, 6.165, 3.66], [8.707, 4.246, 5.756], [1.696, 7.839, 5.226], [5.226, 1.459, 0.564], [5.416, 10.686, 6.779]], "Si": [[11.089, 10.239, 3.67], [3.716, 0.838, 0.334], [8.618, 2.859, 6.519], [5.916, 2.647, 1.378], [4.474, 6.223, 3.239], [6.829, 7.653, 10.037], [0.19, 7.402, 4.712], [4.793, 2.439, 4.262], [0.181, 2.542, 7.578], [0.33, 8.136, 10.583], [3.854, 10.208, 6.904], [1.411, 2.236, 10.318], [5.761, 3.666, 7.007], [5.193, 5.413, 0.231], [5.433, 8.893, 3.065], [2.738, 6.834, 0.196], [8.932, 2.016, 0.995], [9.449, 6.621, 10.286], [1.7, 5.495, 2.79], [7.211, 6.803, 4.074], [0.131, 11.239, 6.408], [2.563, 7.573, 6.57], [5.933, 11.004, 5.275], [8.911, 0.11, 5.21], [4.694, 9.366, 0.168], [1.702, 9.587, 8.506]]}}, "structure_relaxed_by_dft": {"cubic_cell_side_angstrom": 11.281, "positions_angstrom": {"Ca": [[8.613, 3.761, 3.553], [2.813, 10.984, 3.727], [10.978, 10.872, 0.307], [5.632, 6.945, 6.796], [9.353, 7.537, 1.837], [2.578, 4.824, 8.734], [8.841, 6.307, 7.025], [7.553, 3.774, 9.495], [2.718, 3.87, 5.824], [10.881, 3.976, 0.403], [1.062, 1.924, 2.393]], "O": [[6.855, 8.098, 3.093], [9.721, 2.67, 7.574], [8.891, 5.458, 9.211], [1.738, 8.036, 7.826], [7.44, 10.68, 5.189], [5.14, 9.938, 4.186], [3.144, 6.063, 6.73], [2.981, 0.789, 1.723], [5.208, 3.507, 5.346], [4.203, 7.782, 3.264], [9.99, 5.979, 0.368], [5.546, 1.105, 4.523], [1.37, 3.833, 10.249], [3.975, 10.648, 10.933], [0.421, 1.496, 6.309], [8.881, 2.916, 11.019], [0.981, 3.862, 7.271], [9.953, 2.635, 2.134], [0.642, 10.436, 7.657], [10.483, 7.514, 9.497], [5.145, 3.054, 2.741], [1.486, 6.9, 10.475], [10.86, 8.53, 3.631], [8.289, 5.969, 3.206], [9.583, 10.909, 3.784], [0.61, 10.822, 2.466], [2.938, 1.663, 10.42], [4.176, 3.37, 7.663], [3.103, 2.226, 4.249], [7.463, 7.263, 5.545], [3.9, 8.544, 6.468], [3.649, 5.523, 10.895], [5.038, 5.881, 1.735], [10.986, 8.578, 0.621], [8.642, 1.759, 5.215], [5.233, 9.587, 1.63], [9.777, 10.992, 6.394], [0.544, 1.684, 0.221], [2.989, 11.024, 5.865], [7.42, 2.372, 1.836], [0.618, 10.527, 4.967], [1.078, 9.436, 9.952], [8.216, 7.598, 10.807], [6.271, 4.965, 7.525], [10.552, 7.015, 5.872], [3.627, 8.105, 0.153], [7.014, 2.594, 7.213], [3.192, 10.15, 8.371], [6.114, 6.205, 10.51], [7.007, 7.602, 8.39], [3.139, 5.344, 3.672], [2.182, 6.565, 1.672], [5.92, 8.865, 10.47], [5.735, 5.945, 4.223], [5.82, 3.885, 0.26], [1.245, 4.102, 2.15], [0.632, 1.745, 8.883], [9.051, 0.4, 0.813], [0.517, 6.096, 3.666], [8.598, 4.266, 5.759], [1.719, 7.836, 5.154], [5.233, 1.437, 0.541], [5.396, 10.677, 6.74]], "Si": [[11.028, 10.169, 3.629], [3.718, 0.833, 0.312], [8.5, 2.854, 6.476], [5.898, 2.633, 1.366], [4.479, 6.176, 3.23], [6.815, 7.618, 9.947], [0.209, 7.357, 4.686], [4.69, 2.447, 4.195], [0.116, 2.547, 7.554], [0.324, 8.074, 10.528], [3.842, 10.183, 6.867], [1.408, 2.23, 10.258], [5.619, 3.609, 6.977], [5.18, 5.376, 0.219], [5.42, 8.844, 3.03], [2.735, 6.782, 0.193], [8.889, 1.954, 1.049], [9.393, 6.536, 10.265], [1.71, 5.466, 2.772], [7.205, 6.765, 4.073], [0.12, 11.186, 6.365], [2.571, 7.544, 6.506], [5.877, 10.975, 5.22], [8.85, 0.131, 5.142], [4.7, 9.316, 0.119], [1.692, 9.539, 8.455]]}}, "run_times": ["melt and quench on the learned potential PET-MAD-S 1.6 (with VASP's single points, to correct its pressure), 6 runs (98 to 100 atoms): 3,131 to 7,551 s each on 4 vCPUs (AMD EPYC, Intel Xeon).", "r²SCAN+rVV10 relaxation in VASP, 6 runs (98 to 100 atoms): 306 to 1,075 s each on 16 vCPUs (AMD EPYC, Intel Xeon).", "r²SCAN response to a field in VASP, 4 runs (98 to 100 atoms): 1,116 to 2,593 s each on 16 vCPUs (AMD EPYC, Intel Xeon).", "r²SCAN response to a field in VASP (again, by damped steps, as the Born charges had missed their sum rule), 3 runs (98 to 100 atoms): 1,833 to 2,475 s each on 16 vCPUs (AMD EPYC).", "r²SCAN+rVV10 force constants in VASP, 4 runs (98 to 100 atoms): 472 to 927 s each on 16 vCPUs (AMD EPYC).", "r²SCAN+rVV10 elastic constants in VASP, with no result: 1,056 s on 16 vCPUs (AMD EPYC).", "HSE06 levels in VASP, 4 runs (98 to 100 atoms): 184 to 254 s each on 16 vCPUs (AMD EPYC, Intel Xeon).", "r²SCAN optical spectrum in VASP, 4 runs (98 to 100 atoms): 388 to 831 s each on 16 vCPUs (AMD EPYC, Intel Xeon).", "r²SCAN+rVV10 elastic constants in VASP, 5 runs (98 to 100 atoms): 746 to 1,060 s each on 16 vCPUs (AMD EPYC)."]}